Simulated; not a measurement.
{"material": "amorphous Sb₂₃Ag₁₅Ge₁₄Te₄₈", "family": "infrared chalcogenide glasses", "design": {"base": "Te", "second": "Sb", "second_percent": 23, "third": "Ge", "third_percent": 14, "fourth": "Ag", "fourth_percent": 15}, "nominal_atomic_percent": {"Ag": 15.0, "Ge": 14.0, "Sb": 23.0, "Te": 48.0}, "method": "One cell of this glass, which learned potentials quenched from the melt and DFT then relaxed. One cell's values scatter about the glass's. The melts were cooled under a load, which was chosen to bring six trial glasses near their measured densities. So fast a quench leaves more disorder than a real glass has, and the composition may really crystallise or unmix. VASP then calculated the cells in r²SCAN+rVV10 at one k-point, without spin. A cell counts as relaxed if no force is over 0.15 eV/Å. A learned potential proposes how the ions follow a strain or a field, and directions in which it slides are pinned. That can leave one cell's modulus a fifth too high. The moduli are Voigt's averages, an upper bound. Neighbours are counted within 0.4 Å of the sum of their covalent radii but not across four-membered rings, and their means are over the atoms. The mean bond length averages each kind of bond's median. The formation energy is from the elements' crystals and molecules, whose runs had their own cutoff and k-meshes, with no correction. The electrons' responses are plain r²SCAN's. The spectrum is of independent electrons on a finer mesh, with the empty bands raised by HSE06's shift. Tauc's line is fitted where α is 100,000 to 400,000 per cm. The index is at 1550 nm, from that spectrum alone. The index leaves out the defects' absorption, below the Tauc gap or under 0.25 eV in r²SCAN. A nearly gapless cell's index can be a fifth from the others'.", "check_against_measurements": {"summary": "Against measurements on chalcogenide films and glasses, this method's mean error, and its root-mean-square error in a change, were: density 3% low and 4% (32 cases, and 1 with no value); Young's modulus 14% low and 20% (32 cases); index 7% high and 11% (18 cases); dielectric constant κ 4% high and 24% (8 cases, and 2 with no value); Tauc gap 22% low and 29% (27 cases). Over amorphous materials of all sorts, they were 1% high and 2% for 50 bond lengths, and 1% high and 13% for 53 coordination numbers. Between like materials the Tauc gap did no better than predicting no change. There were too few cases to judge dielectric constant κ. No formation energy or thermal conductivity was compared.", "properties": {"density": {"bar": "met", "least_change_taken_as_resolved": "10%"}, "Young's modulus": {"bar": "missed, with an error in a change of 20%, against a bar of 13% and 44% for predicting no change", "least_change_taken_as_resolved": "22%"}, "refractive index": {"bar": "missed, with an error in a change of 11%, against a bar of 3.5% and 22% for predicting no change", "least_change_taken_as_resolved": "13%"}, "mean bond length": {"bar": "missed, with an error in a change of 2.7% among films, against a bar of 2% and 22% for predicting no change", "least_change_taken_as_resolved": "4%"}, "mean coordination number": {"bar": "missed, with an error in a change of 13% (15% among films), against a bar of 10% and 69% for predicting no change", "least_change_taken_as_resolved": "17%"}}, "failed": {"Tauc gap, between like materials": "an error in a change of 29%, against a bar of 9% and 24% for predicting no change"}}, "atoms_in_the_cell": {"Ag": 15, "Ge": 14, "Sb": 23, "Te": 48}, "density_g_per_cm3": 6.102, "youngs_modulus_gpa": 25.027, "mean_coordination": 3.4, "mean_bond_length_angstrom": 2.824, "formation_energy_ev_per_atom": 0.04, "bulk_modulus_gpa": 22.416, "shear_modulus_gpa": 9.524, "failures": [], "structure_from_the_learned_potential": {"cubic_cell_side_angstrom": 14.543, "positions_angstrom": {"Ag": [[4.701, 9.104, 12.93], [2.267, 12.455, 3.357], [0.931, 0.556, 9.188], [12.923, 5.018, 8.631], [7.428, 3.703, 8.795], [0.174, 8.915, 11.993], [13.298, 2.326, 10.104], [3.393, 8.636, 3.171], [11.782, 13.008, 7.483], [5.927, 5.187, 6.808], [7.078, 13.92, 2.98], [3.321, 13.549, 10.205], [4.496, 10.685, 10.172], [12.626, 10.837, 11.27], [12.82, 12.703, 3.09]], "Ge": [[8.222, 8.942, 1.229], [12.069, 1.326, 6.249], [11.513, 3.877, 0.919], [5.614, 2.125, 7.885], [14.023, 9.044, 4.981], [12.525, 13.343, 12.974], [8.556, 10.44, 8.76], [2.83, 2.017, 13.261], [11.36, 8.496, 7.102], [8.301, 14.501, 6.609], [10.506, 5.842, 2.31], [13.63, 4.559, 11.663], [6.221, 2.403, 14.402], [5.614, 13.713, 13.152]], "Sb": [[1.704, 9.717, 1.201], [5.08, 5.439, 12.239], [8.978, 6.958, 10.615], [6.729, 9.603, 5.316], [3.521, 3.867, 4.204], [4.399, 11.113, 1.22], [9.613, 6.486, 6.516], [3.257, 8.365, 7.157], [2.94, 2.346, 8.279], [0.372, 11.77, 13.962], [7.926, 5.207, 3.009], [4.341, 2.816, 11.253], [9.021, 0.567, 14.153], [1.991, 5.073, 8.528], [0.516, 11.235, 7.993], [2.087, 4.224, 0.112], [10.599, 2.297, 4.196], [14.22, 5.296, 3.193], [6.744, 1.115, 11.635], [2.563, 1.483, 5.535], [12.054, 10.702, 5.721], [9.759, 11.229, 13.923], [7.154, 11.481, 10.728]], "Te": [[13.085, 1.423, 12.7], [10.504, 2.873, 13.2], [4.85, 10.69, 7.44], [10.841, 9.388, 9.55], [5.041, 4.706, 0.537], [13.555, 7.993, 2.629], [4.558, 6.244, 8.934], [8.955, 11.812, 6.618], [7.633, 4.536, 11.528], [13.108, 6.99, 10.707], [9.578, 14.072, 4.24], [4.272, 0.555, 0.469], [12.726, 9.901, 13.855], [7.431, 9.201, 12.3], [7.914, 3.873, 5.532], [5.009, 12.171, 3.795], [13.674, 13.988, 5.446], [1.898, 9.577, 9.841], [10.099, 12.917, 11.624], [1.846, 2.553, 2.382], [1.852, 10.137, 5.008], [5.524, 8.51, 1.198], [10.861, 6.861, 12.713], [10.989, 10.645, 3.188], [2.424, 13.247, 7.604], [3.783, 11.967, 12.488], [10.354, 0.854, 8.201], [11.852, 5.063, 4.769], [12.558, 1.842, 2.214], [8.781, 7.925, 3.743], [7.876, 1.963, 1.898], [5.003, 7.319, 5.003], [1.658, 5.766, 5.184], [5.344, 0.888, 5.529], [0.489, 13.519, 1.622], [8.517, 6.567, 0.035], [5.915, 14.343, 9.203], [7.244, 12.512, 0.338], [1.731, 4.841, 11.388], [2.242, 7.985, 13.619], [10.1, 4.862, 8.83], [13.813, 7.568, 7.204], [13.612, 5.129, 14.374], [13.96, 2.728, 7.496], [1.276, 0.304, 12.066], [13.521, 12.911, 9.688], [11.081, 13.463, 0.798], [7.486, 8.188, 7.771]]}}, "structure_relaxed_by_dft": {"cubic_cell_side_angstrom": 14.653, "positions_angstrom": {"Ag": [[4.722, 9.139, 13.063], [2.293, 12.688, 3.326], [1.449, 0.294, 9.611], [12.801, 5.136, 8.873], [7.258, 3.909, 9.091], [0.135, 8.896, 12.256], [13.492, 1.676, 10.058], [3.449, 8.707, 3.197], [12.533, 13.048, 7.389], [5.923, 5.279, 6.936], [7.062, 14.151, 3.131], [3.896, 13.241, 9.933], [4.456, 10.329, 10.397], [12.024, 11.449, 11.481], [12.68, 13.056, 3.4]], "Ge": [[8.316, 9.128, 1.381], [12.254, 1.454, 6.311], [11.546, 3.995, 0.847], [5.704, 2.203, 8.004], [14.136, 9.024, 4.984], [12.846, 13.397, 13.078], [8.705, 10.513, 8.68], [2.93, 2.089, 13.346], [11.42, 8.56, 7.096], [8.513, 14.416, 6.576], [10.536, 5.982, 2.299], [13.552, 4.561, 11.825], [6.31, 2.514, 14.465], [5.688, 13.906, 13.221]], "Sb": [[1.771, 9.888, 1.271], [5.008, 5.563, 12.282], [9.046, 6.987, 10.632], [6.641, 9.608, 5.421], [3.506, 3.789, 4.154], [4.378, 11.365, 1.2], [9.6, 6.451, 6.599], [3.16, 8.416, 7.23], [2.982, 2.221, 8.281], [0.343, 11.952, 14.104], [7.978, 5.259, 2.975], [4.429, 2.872, 11.284], [9.136, 0.616, 14.142], [1.951, 4.958, 8.594], [0.486, 11.115, 8.202], [2.114, 4.287, 0.106], [10.684, 2.37, 4.258], [14.242, 5.2, 3.283], [6.855, 1.268, 11.727], [2.805, 1.327, 5.498], [12.196, 10.756, 5.663], [9.525, 11.333, 13.959], [7.177, 11.581, 10.604]], "Te": [[13.39, 1.442, 12.779], [10.697, 2.894, 13.194], [4.82, 10.723, 7.638], [10.999, 9.57, 9.567], [5.051, 4.81, 0.47], [13.775, 7.923, 2.593], [4.482, 6.298, 9.005], [8.946, 11.721, 6.405], [7.65, 4.715, 11.806], [13.141, 7.088, 10.842], [9.746, 14.169, 4.135], [4.391, 0.677, 0.484], [12.816, 10.067, 13.869], [7.369, 9.309, 12.272], [7.953, 4.071, 5.626], [4.982, 12.283, 3.833], [14.034, 14.407, 5.438], [1.802, 9.426, 10.054], [9.617, 12.993, 11.538], [1.743, 2.584, 2.322], [1.845, 10.173, 4.983], [5.569, 8.762, 1.242], [10.925, 6.992, 12.725], [11.296, 10.672, 3.072], [2.371, 13.163, 7.67], [3.887, 12.15, 12.463], [10.649, 0.457, 8.182], [11.86, 5.149, 4.838], [12.542, 1.921, 2.184], [8.775, 8.007, 3.877], [8.038, 2.058, 1.8], [4.899, 7.303, 5.104], [1.648, 5.671, 5.213], [5.637, 1.007, 5.578], [0.299, 13.595, 1.748], [8.55, 6.788, 0.123], [6.295, 14.499, 9.225], [7.296, 12.82, 0.447], [1.602, 4.726, 11.422], [2.274, 8.08, 13.828], [10.02, 4.762, 8.915], [13.872, 7.551, 7.211], [13.717, 5.239, 14.518], [13.949, 2.953, 7.736], [1.42, 0.212, 12.377], [13.839, 13.019, 9.88], [11.125, 13.489, 0.604], [7.502, 8.246, 7.86]]}}, "run_times": ["melt and quench on the learned potential PET-MAD-S 1.6 (with VASP's single points, to correct its pressure), 6 runs (100 atoms): 4,669 to 4,781 s each on 4 vCPUs (AMD EPYC).", "r²SCAN+rVV10 relaxation in VASP, 6 runs (100 atoms): 673 to 1,951 s each on 16 vCPUs (AMD EPYC).", "r²SCAN response to a field in VASP (100 atoms): 4,956 s on 16 vCPUs (AMD EPYC).", "r²SCAN+rVV10 force constants in VASP (100 atoms): 656 s on 16 vCPUs (Intel Xeon).", "r²SCAN+rVV10 elastic constants in VASP, 6 runs (100 atoms): 1,015 to 3,693 s each on 16 vCPUs (AMD EPYC, Intel Xeon).", "HSE06 levels in VASP, 4 runs (100 atoms): 221 to 337 s each on 16 vCPUs (AMD EPYC, Intel Xeon).", "r²SCAN optical spectrum in VASP, 4 runs (100 atoms): 694 to 2,692 s each on 16 vCPUs (AMD EPYC).", "r²SCAN response to a field in VASP, with no result, 3 runs: 73 to 126 s each on 16 vCPUs (AMD EPYC, Intel Xeon)."]}